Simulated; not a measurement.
{"formula": "C16H14MnN8", "space_group": "P2_1/c", "property": "orbital make-up of the electronic states", "method": {"name": "r²SCAN+rVV10, with Löwdin's projections of the states", "program": "our DFT code", "known_error": "In our tests on 61 crystals, our DFT code and VASP agreed within 0.05 eV on a centre and 1 point on a share nine times in ten, but another choice of orbitals often changes a share by 10 to 60% of itself, and typically moves a centre by 0.1 eV, or by 0.3 for an early metal's d and 0.7 for a metal's p."}, "notes": ["Our DFT code projects the states on free atoms' orbitals, made orthogonal by Löwdin's method, and our own script averages over energy, so counts and shares are approximate.", "A shell's centre is the mean energy of the middle 80% of its filled states, over all its element's atoms, and its marks are the means around their 10% and 90% points. Its count includes its share of the bonds, so a formally empty shell has one too.", "What a shell has below the lowest energy that is counted, as in the 2s bands of N, O and F, is left out, so its count can be short.", "Energies are from the valence-band top, and states are counted down to −12 eV. A shell may have gaps between its marks, so its centre is a mean and needn't be a level. Weight in a distant band can pull a mark far out, and the centre too.", "The shares of the highest filled and the lowest empty state are means over any states that are degenerate with them. Those within 0.3 eV can differ, since a flatter band nearby can outweigh that state.", "The rest of the states lies in shells that aren't named, such as most elements' outer s, or in no orbital, as between the atoms. Most metals' empty p shells aren't projected on, so their neighbours' counts and shares take in part of that weight.", "The remaining notes are on the crystal's structure and ground state.", "Without a U, the gap in r²SCAN+rVV10 of a compound with moments on an open d shell can be several times too narrow.", "r²SCAN+rVV10 can choose the wrong magnetic order, or give one to a crystal that really has none."], "caution": "The crystal's structure or ground state is in some doubt; see the notes after the results.", "values": {"filled_shells": {"Mn 3d": {"electrons_per_atom": 5.2, "centre_eV": -1.95, "lower_mark_eV": -5.2, "upper_mark_eV": -0.2}, "C 2p": {"electrons_per_atom": 2.5, "centre_eV": -5.79, "lower_mark_eV": -9.0, "upper_mark_eV": -2.6}, "N 2p": {"electrons_per_atom": 3.4, "centre_eV": -4.77, "lower_mark_eV": -7.4, "upper_mark_eV": -2.1}, "H 1s": {"electrons_per_atom": 0.6, "centre_eV": -6.42, "lower_mark_eV": -9.7, "upper_mark_eV": -4.0}}, "shares_within_0.3_eV_of_the_valence_band_top_percent": {"Mn 3d": 60, "N 2p": 22, "C 2p": 4, "H 1s": 2, "the rest": 12}, "shares_within_0.3_eV_of_the_conduction_band_bottom_percent": {"C 2p": 61, "N 2p": 21, "Mn 3d": 9, "H 1s": 4, "the rest": 5}, "shares_of_the_highest_filled_state_percent": {"Mn 3d": 60, "N 2p": 22, "C 2p": 4, "H 1s": 2, "the rest": 12}, "shares_of_the_lowest_empty_state_percent": {"C 2p": 56, "N 2p": 20, "Mn 3d": 16, "H 1s": 4, "the rest": 4}}, "structure": {"cell": {"a": 8.342, "b": 13.992, "c": 7.32, "beta": 103.71}, "sites": [["Mn", "2a", 0, 0, 0], ["C", "4e", 0.0877, 0.2185, -0.019], ["C", "4e", 0.1674, 0.5755, 0.9361], ["C", "4e", 0.2075, 0.595, 0.2521], ["C", "4e", 0.1743, 0.1968, 0.521], ["C", "4e", 0.3128, 0.1307, 0.1303], ["C", "4e", 0.3382, 0.1986, 0.6235], ["C", "4e", 0.4074, 0.2123, 0.1775], ["C", "4e", 0.435, 0.1086, 0.6739], ["N", "4e", 0.1166, 0.5406, 0.7887], ["N", "4e", 0.1949, 0.5785, 0.405], ["N", "4e", 0.1547, 0.1329, 0.0352], ["N", "4e", 0.2313, 0.6197, 0.0907], ["H", "4e", -0.0406, 0.218, 0.9043], ["H", "4e", 0.1153, 0.1296, 0.4715], ["H", "4e", 0.3637, 0.0602, 0.1705], ["H", "4e", 0.3789, 0.0642, 0.7651], ["H", "4e", 0.5654, 0.5668, 0.9525], ["H", "4e", 0.4377, 0.623, 0.7522], ["H", "4e", 0.4665, 0.7065, 0.2411]], "relaxed_in": "r²SCAN+rVV10", "starting_structure": "a measured one from the Crystallography Open Database"}, "ground_state": {"method": "r²SCAN+rVV10", "program": "our DFT code", "energy_above_hull_meV_per_atom": 220, "magnetic_order": "antiferromagnetic"}, "notes_on_the_results": {"notes": ["The remaining notes are on the crystal's structure and ground state.", "The crystal's relaxation moved far from the starting structure.", "Its volume ends 8% smaller and its cell's a ends 12% shorter than in the measured structure from which it began. The calculation leaves out thermal and zero-point expansion.", "The spins lie 7.3 Å or more apart and hardly couple, so they would be paramagnetic at all but the lowest temperatures."]}, "run_times": {"this_property": ["Our DFT code, r²SCAN+rVV10 single point with density of states (156 atoms, 3×3×3 k-mesh, 112-point k-mesh for the density of states, spin-polarised): 64 min on 16 vCPUs (AMD EPYC)."]}}